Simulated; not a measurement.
{"formula": "TiTaO4", "space_group": "P2_1/c", "property": "relaxed structure and formation energy", "method": {"name": "r²SCAN+U (U = 1.4 eV on Ti)", "program": "dft", "known_error": "On oxides and halides with a U in our tests, it missed measured formation enthalpies by 0.03 eV per atom and volumes by 1% on average. Its competing phases and elements may have used any of our builds. Put on one zero, their energies agreed within 0.13 meV per atom in nine of ten, but about one magnetic run in fifty ended in another state."}, "notes": ["A learned potential took the relaxation's first steps, and DFT finished it. No distortion of lower symmetry was looked for, except any that an order of spins or orbitals brings, so the crystal may be unstable against one.", "The values with spin–orbit coupling rest on a further run, with no atom moved and the spins started along c. All the others leave it out.", "The energies of the metals with a U, and of O₂, F₂ and Cl₂, each have a shift that is fitted to measured formation enthalpies.", "A label such as O1 counts that element's sites, in the structure's order.", "The formation energy is relative to Ti's fitted energy, bcc Ta and O₂'s fitted energy.", "Its gap is called direct or indirect in the zone of the magnetic cell, which is twice as large as the crystal's primitive cell and folds its bands.", "In our tests on six oxides and oxyhalides of Ti or V with one d electron, the gap in r²SCAN with a U was 0.1 to 0.7 eV too narrow in three, but about 0.8 too wide in the three whose measured gaps are only 0.1 to 0.2 eV.", "r²SCAN+U can choose the wrong magnetic order, or give one to a crystal that really has none.", "A U can give moments to a compound with one d electron that really has none, as it does the metal SrVO₃, and VO₂, whose ions really pair."], "caution": "Some of these results are doubtful; see the notes after them.", "structure": {"cell": {"a": 5.619, "b": 4.714, "c": 5.643, "beta": 113.39}, "sites": [["Ti", "2a", 0, 0, 0], ["Ta", "2d", 0.5, 0, 0.5], ["O", "4e", 0.1637, 0.1968, 0.366], ["O", "4e", 0.3587, 0.7078, 0.6668]], "relaxed_in": "r²SCAN+U (U = 1.4 eV on Ti)", "before_relaxation": {"source": "a calculated one from the Alexandria database", "space_group": "P2_1/c", "cell": {"a": 5.654, "b": 4.777, "c": 5.666, "beta": 115.28}, "sites": [["Ti", "2a", 0, 0, 0], ["Ta", "2d", 0.5, 0, 0.5], ["O", "4e", 0.1551, 0.198, 0.3537], ["O", "4e", 0.3531, 0.7023, 0.655]]}}, "values": {"formation_energy_eV_per_atom": -3.235, "energy_above_hull_meV_per_atom": 0, "band_gap_eV": 0.97, "gap_is_direct": false, "least_direct_gap_eV": 1.13, "density_g_per_cm3": 7.09, "volume_Å3_per_atom": 11.43, "magnetic_order": "antiferromagnetic", "kind_of_order_is_decided_in_this_method": true, "net_moment_μB_per_formula_unit": 0.0, "formation_energy_with_spin_orbit_eV_per_atom": -3.233, "band_gap_with_spin_orbit_eV": 0.96, "dimensions_of_bonding": 3, "is_polar": false, "nearest_neighbours_Å": {"Ta–O": 1.97, "Ti–O": 2.0}, "neighbours": {"Ti": "6 O (2 at 2.00, 2 at 2.10 and 2 at 2.11 Å) [TiO₆ octahedron, angles 78 to 102°]", "Ta": "6 O (2 at 1.97, 2 at 1.99 and 2 at 2.00 Å) [TaO₆ octahedron, angles 85 to 95°]", "O1": "1 Ta at 1.97 Å and 2 Ti at 2.00 and 2.11 Å", "O2": "2 Ta at 1.99 and 2.00 Å and 1 Ti at 2.10 Å"}, "shortest_distances_of_other_pairs_Å": {"Ti–Ta": 3.09, "Ti–Ti": 3.68, "Ta–Ta": 3.68}, "lowest_mixture_of_other_formulas": [{"formula": "Ti2TaO6", "space_group": "P4_2nm", "share_of_atoms": 0.692, "formation_energy_eV_per_atom": -3.257, "structure_is_by_analogy": true}, {"formula": "Ta2O5", "space_group": "C2/c", "share_of_atoms": 0.179, "formation_energy_eV_per_atom": -3.196, "structure_is_by_analogy": true}, {"formula": "TiTa3O6", "space_group": "R-3", "share_of_atoms": 0.128, "formation_energy_eV_per_atom": -2.837, "structure_is_by_analogy": true}], "energy_above_that_mixture_meV_per_atom": -42}, "notes_on_the_results": {"notes": ["The hull is built from a list of measured and predicted phases of these elements, in the same method. Most of those were relaxed by a learned potential and then loosely by DFT, which in a few left the potential's cell as it was. Where a further search of such a phase's structure and magnetic order ended lower and lowers the hull, that result counts.", "Through its 6 O, Ti shares edges with 2 Ta, and corners with 4 Ti (Ti–O–Ti 127°) and 4 Ta. Through its 6 O, Ta shares edges with 2 Ti, and corners with 4 Ti and 4 Ta (Ta–O–Ta 134°).", "Another structure of this formula, one from the Materials Project in space group I4_1md, lies 3 meV per atom below the crystal, which counts as a tie, and has nearly the same volume.", "Occupations of the d shells' natural orbitals, out of 1 for each spin, with U = 1.4 eV on Ti: Ti, majority 0.95, 0.25, 0.19, 0.11, 0.10 and minority 0.21, 0.19, 0.10, 0.09, 0.06.", "The electrons with a U may settle in several states, and this is the lowest that a search found in this cell."]}, "run_times": {"relaxation_and_ground_state": ["The learned potential PET-MAD, first guess at the structure, which DFT may not use (12 atoms): 10 s on 4 vCPUs (AMD EPYC).", "r²SCAN+U single point, 9 runs: from 7 s (12 atoms, 96 k-points, light settings) to 20 s (12 atoms, 64 k-points, spin-polarised) on 4 vCPUs (AMD EPYC), summing to 2.1 min.", "r²SCAN+U single point, 11 runs (spin-polarised): from 9 s (12 atoms, 96 k-points, light settings) to 19 s (24 atoms, 128 k-points) on 16 vCPUs (AMD EPYC), summing to 2.5 min.", "r²SCAN+U search for the lowest filling of the orbitals, 2 runs (spin-polarised, light settings): 8 s (24 atoms, 8 k-points) and 30 s (12 atoms, 3×3×3 k-mesh) on 4 vCPUs (AMD EPYC).", "r²SCAN+U relaxation, 2 runs (spin-polarised): 16 s (12 atoms, 126 k-points, 7 steps) and 33 s (24 atoms, 128 k-points, 4 steps) on 16 vCPUs (AMD EPYC).", "r²SCAN+U single point with band energies, 3 runs (24 atoms, spin-polarised): from 14 s (48 k-points, bands at 14 k-points) to 49 s (128 k-points, bands at 153 k-points) on 16 vCPUs (AMD EPYC), summing to 91 s.", "r²SCAN+U+SOC single point with band energies (24 atoms, 48 k-points, bands at 14 k-points): 2.4 min on 16 vCPUs (AMD EPYC).", "Together these used 2.1 vCPU-hours."]}}